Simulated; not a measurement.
{"material": "amorphous Zr₉₅La₅ oxynitride with 20% N", "nominal_atomic_percent": {"La": 1.79, "N": 12.85, "O": 51.38, "Zr": 33.98}, "how_its_cells_were_made": "The learned potential PET-MAD-S 1.6 cooled 6 melts of about 99 atoms (starting temperature 4000 to 4400 K) at 88 to 290 K/ps, with its pressure corrected to DFT's, to 45% of their starting temperature, and then to 300 K in a few ps. VASP, in r²SCAN+rVV10 without spin, then relaxed each glass's atoms and volume at 0 K. Springs kept the hot anions from pairing. So fast a quench leaves more disorder than a real glass has, and the composition may really crystallise or unmix.", "cell": "Number 1 of 6. One cell's values scatter about the glass's.", "atoms_in_the_cell": {"La": 2, "N": 12, "O": 49, "Zr": 32}, "structure": {"method": "A learned potential's quench, last relaxed in r²SCAN+rVV10 by our DFT code.", "cubic_cell_side_angstrom": 10.8, "positions_angstrom": {"La": [[6.13, 3.2, 1.17], [2.23, 2.57, 2.46]], "N": [[10.56, 10.1, 6.49], [7.38, 1.65, 2.65], [6.03, 5.63, 1.78], [8.24, 5.02, 7.16], [5.93, 4.28, 9.78], [4.22, 2.14, 6.5], [5.02, 10.11, 6.6], [1.73, 1.67, 5.06], [6.78, 2.48, 7.93], [9.91, 0.87, 2.55], [1.57, 0.16, 2.59], [2.62, 10.04, 7.7]], "O": [[8.31, 4.25, 1.89], [4.05, 1.64, 9.58], [8.76, 9.06, 9.08], [6.24, 5.32, 4.89], [9.3, 2.43, 8.12], [9.54, 1.79, 5.0], [6.13, 10.37, 9.22], [6.39, 8.16, 0.47], [3.77, 8.93, 1.45], [1.41, 7.84, 2.78], [4.57, 7.48, 6.41], [1.47, 1.83, 8.15], [9.02, 6.74, 1.9], [0.06, 3.65, 1.99], [6.66, 2.46, 5.21], [4.56, 2.8, 3.42], [6.06, 9.87, 2.46], [2.69, 4.88, 2.65], [5.07, 4.86, 7.08], [1.74, 6.77, 6.07], [0.06, 4.01, 6.42], [1.85, 9.52, 5.07], [9.95, 0.67, 10.06], [4.14, 10.45, 4.2], [1.4, 9.58, 10.56], [0.26, 5.98, 4.04], [8.1, 6.22, 10.25], [9.5, 9.46, 4.03], [4.79, 1.08, 1.4], [8.86, 6.89, 4.61], [6.81, 10.58, 4.73], [3.88, 9.59, 9.96], [6.63, 7.63, 3.54], [9.71, 9.12, 1.42], [7.79, 2.34, 10.47], [8.78, 4.26, 4.53], [0.74, 6.52, 0.33], [3.93, 7.61, 3.83], [4.03, 6.7, 0.24], [3.0, 4.64, 5.41], [7.66, 10.38, 0.49], [2.83, 4.24, 8.14], [7.14, 8.16, 6.28], [5.8, 7.17, 8.59], [1.4, 1.59, 0.1], [8.0, 0.14, 7.31], [9.97, 4.13, 10.0], [10.21, 7.47, 7.1], [2.65, 7.43, 8.64]], "Zr": [[4.96, 3.72, 5.19], [0.23, 10.8, 1.01], [6.28, 0.93, 6.59], [2.34, 7.72, 10.68], [4.67, 8.95, 8.18], [7.59, 5.74, 3.32], [10.17, 7.77, 3.2], [5.17, 7.43, 2.15], [8.89, 9.12, 7.01], [1.84, 3.12, 6.51], [8.52, 3.04, 6.26], [3.18, 0.3, 6.0], [0.14, 0.3, 4.58], [5.44, 10.19, 0.46], [2.28, 6.18, 3.95], [2.68, 9.42, 3.1], [10.1, 5.16, 0.91], [2.54, 0.34, 9.48], [1.2, 8.72, 6.86], [10.04, 5.81, 5.9], [4.74, 3.13, 8.44], [7.94, 3.94, 9.13], [5.61, 0.97, 3.37], [5.94, 6.19, 10.4], [8.4, 8.24, 0.03], [3.25, 6.03, 7.23], [6.59, 6.24, 6.79], [8.21, 10.49, 2.61], [7.95, 0.64, 9.36], [0.02, 2.35, 9.45], [9.15, 2.72, 3.05], [5.61, 8.84, 4.97]]}}, "density": {"method": "The volume that VASP's r²SCAN+rVV10 gave after the learned potential's quench.", "known_error": "It was 4% from the measured density (root mean square) in 45 oxide glasses and dense films.", "g_per_cm3": 5.47}, "thermal_conductivity": {"method": "Calculated by the harmonic theory of Allen and Feldman, in r²SCAN+rVV10 without spin, by our plane-wave PAW DFT code. That relaxed the cell's atoms again at its volume, to 0.003 eV/Å, and found its force constants by perturbation theory, at 500 eV and Γ. They were interpolated to 4×4×4 wavevectors, with the long-ranged forces of the Born charges. A mode's diffusivity sums its couplings to the others by the heat flux, and we gave that sum's delta function a Gaussian's standard deviation of 1.2 meV, which is four spacings of the lower half of the modes. The modes have Bose–Einstein statistics, and the structure is frozen at every temperature. Anharmonicity, the long free paths of sound waves, any electrons' heat and a film's interfaces are left out.", "known_error": "It usually reads low, and it failed its check on films. For about 55 bulk oxide glasses at room temperature, it gave a median 0.8 of the measured value, and 0.65 to 1.1 for eight in ten. About a quarter of those were measured as diffusivities, which we multiplied by our own heat capacities. For 19 oxide and nitride films the median was 0.8 too, but that range was 0.5 to 1.6, and it predicted the changes between one laboratory's films no better than assuming none. In–Zn and In–Ga–Zn oxides read 0.45 to 0.75, and no oxide of Hf or Zr could be checked. Other temperatures are nearly unchecked, and the cold values can be much lower still, as Si₃N₄'s was at 100 K.", "at_300_k_w_per_m_k": 0.98, "along_x_y_and_z_at_300_k_w_per_m_k": [0.936, 1.07, 0.937], "by_temperature_w_per_m_k": {"100 K": 0.477, "150 K": 0.676, "200 K": 0.816, "250 K": 0.913, "300 K": 0.98, "400 K": 1.06, "500 K": 1.11, "600 K": 1.13}}, "dielectric_response": {"method": "Perturbation theory in r²SCAN+rVV10 by our DFT code, on a shifted 2×2×2 mesh, with the ions' part from the harmonic modes at Γ. One soft mode can dominate that part in a cell.", "known_error": "These weren't themselves checked against measurements. In 356 oxide cells both constants were a median 2% above those of a method in VASP, whose static constant erred by about 25% against measured oxides. That one was 1.6 to 1.8 times too high for five of nine films with much La or Zr, and only 0.4 to 0.6 of the four highest measured constants, those of Nb₂O₅, SrTa₂O₆, LaLuO₃ and a bismuth borate.", "electronic_dielectric_constant": 5.3, "static_dielectric_constant": 25.4, "mean_born_charges_e": {"La": 4.42, "N": -3.37, "O": -2.68, "Zr": 5.09}}, "notes_on_the_results": {"remarks": ["3 of the 6 melts showed Bragg peaks at first, and ended amorphous only when cooled again, faster."]}, "run_times": ["r²SCAN+rVV10 relaxation, perturbation theory with a field and Allen–Feldman sums in our DFT code (95 atoms): 431 s on 16 vCPUs (AMD EPYC)."]}